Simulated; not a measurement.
{"formula": "La3In4", "space_group": "Immm", "property": "magnetic ground state among collinear orders", "method": {"name": "r²SCAN", "program": "dft", "known_error": "On metals with no moment on V to Ni or in an f shell in our tests, it told rightly whether a magnet has a net moment or is an antiferromagnet in 4 of 7, gave moments to 7 of 18 that have no magnetic order, and made weak magnets' moments several times too large. Its competing phases and elements may have used any of our builds. Put on one zero, their energies agreed within 0.13 meV per atom in nine of ten, but about one magnetic run in fifty ended in another state."}, "notes": ["The moments are spins alone, and a site's is that within a sphere whose radius is about 0.4 of its atom's shortest bond.", "A label such as La2 counts that element's sites, in the structure's order.", "The polarisation is averaged over about 0.1 eV."], "caution": "Some of these results are doubtful; see the notes after them.", "values": {"magnetic_order": "ferromagnetic", "kind_of_order_is_decided_in_this_method": false, "net_moment_μB_per_formula_unit": 0.83, "magnetisation_T": 0.043, "site_moments_μB": {"La2": 0.16}, "spin_polarisation_at_fermi_level_percent": 20, "list_of_orders": [{"order": "parallel spins", "energy_meV_per_magnetic_atom": 0}, {"order": "spins opposed in all of the La2–La2 pairs at 7.74 Å", "energy_meV_per_magnetic_atom": 1.3}, {"order": "no moments", "energy_meV_per_magnetic_atom": 13.9}]}, "structure": {"cell": {"a": 4.655, "b": 4.643, "c": 20.653}, "sites": [["La", "2a", 0, 0, 0], ["La", "4j", 0.5, 0, 0.3126], ["In", "4i", 0, 0, 0.4331], ["In", "4j", 0.5, 0, 0.1462]], "relaxed_in": "r²SCAN", "starting_structure": "a calculated one from the Alexandria database"}, "ground_state": {"method": "r²SCAN", "program": "dft", "energy_above_hull_meV_per_atom": 37}, "notes_on_the_results": {"notes": ["By their coarse meshes of k-points, the list's energies can be several meV off.", "The crystal's relaxation moved far from the starting structure.", "The magnetic order is undecided, since the lowest states are too close to rank with confidence. One of them has opposed spins and no net moment, and the values are for another. DFT often gives a metal weak moments that the real one lacks, so this one's may not be real.", "No state is clearly lower than this one, of those found from 17 collinear starts. The list's distances and energies, per magnetic atom, are from rougher runs with fewer k-points, on the structure relaxed from parallel spins. With the full k-points, and relaxed only where that promised a gain, the best other state lies 0.2 meV per magnetic atom lower. That is so slight that parallel spins are shown by convention. The atoms that count as magnetic here are 2/3 of the La."]}}